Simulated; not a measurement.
{"formula": "Zn2InGa9", "space_group": "P6/mmm", "property": "plasma frequency and Fermi velocity", "method": {"name": "r²SCAN", "program": "The DFT code and BoltzTraP2 26.3.1", "known_error": "In our tests on 28 metals, its plasma frequencies missed the measured ones by 13% in the median and were mostly too high, most of all in the magnets Fe and FeSn, at 1.7 and 2.6 times the measured."}, "notes": ["BoltzTraP2 interpolated the bands from 3360 irreducible k-points. The sums over the Fermi surface are at 300 K, without spin–orbit coupling. The plasma frequency is Drude's, unscreened. All electrons are taken to have one mean free path λ, which isn't calculated. Correlations that make electrons heavier are left out."], "values": {"plasma_frequency_eV": 7.8, "rms_fermi_velocity_1e5_m_per_s": 11.7, "resistivity_times_mean_free_path_1e-16_ohm_m2": 9.78, "lowest_plasma_frequency_eV": 7.78, "highest_plasma_frequency_eV": 7.84, "resistivity_times_mean_free_path_along_best_axis_1e-16_ohm_m2": 9.57, "resistivity_times_mean_free_path_along_worst_axis_1e-16_ohm_m2": 9.89}, "structure": {"cell": {"a": 8.328, "c": 3.792}, "sites": [["Zn", "2c", "1/3", "2/3", 0], ["In", "1a", 0, 0, 0], ["Ga", "3f", 0.5, 0, 0], ["Ga", "6m", 0.1856, 0.3712, 0.5]], "relaxed_in": "r²SCAN", "starting_structure": "a calculated one from the Alexandria database"}, "ground_state": {"method": "r²SCAN", "program": "dft", "energy_above_hull_meV_per_atom": 143, "magnetic_order": "none"}, "notes_on_the_results": {"notes": ["The plasma frequency is 7.78 eV in the ab plane and 7.84 along c, with a root mean square of 7.80. On their own k-mesh, these sums have 0.32 states per eV and atom at the Fermi level.", "The resistivity times λ is 9.89 × 10⁻¹⁶ Ω m² in the ab plane and 9.57 along c, with a harmonic mean of 9.78."]}, "run_times": {"this_property": ["r²SCAN single point with band energies (12 atoms, 275 k-points, bands at 49 k-points): 22 s on 4 vCPUs (Intel Xeon).", "r²SCAN single point with band energies, 11 runs (12 atoms, 275 k-points): from 11 s (bands at 90 k-points) to 85 s (bands at 1,680 k-points) on 16 vCPUs, summing to 6.0 min.", "BoltzTraP2, band interpolation and Boltzmann transport, 5 runs (12 atoms, 10 bands): from 15 s (208 irreducible k-points) to 26 s (1,300 irreducible k-points) on 4 vCPUs (AMD EPYC), summing to 99 s.", "BoltzTraP2, band interpolation and Boltzmann transport (12 atoms, 10 bands, 3,360 irreducible k-points): 60 s on 32 vCPUs (AMD EPYC).", "Together these used 2.3 vCPU-hours."]}}